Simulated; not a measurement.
{"formula": "Co3Te8", "space_group": "R-3", "property": "magnetic ordering temperature, exchange couplings and magnons", "method": {"name": "r²SCAN linear response, with a classical Monte Carlo", "program": "The DFT code and UppASD 6.0.2"}, "notes": ["The spins are turned slightly, with all the electrons free to relax, and the energy is mapped on E = −Σ J e·e over pairs of unit vectors, so a positive J favours parallel spins.", "The Curie–Weiss temperature is much rougher than an ordering temperature, and can have the wrong sign where couplings compete.", "A coupling's neighbours are the number of such pairs that an atom of its first site has, on average.", "The values leave out spin–orbit coupling.", "The remaining notes are on the crystal's structure and ground state.", "r²SCAN can give a metal moments that are too large, or that the real one lacks, and can choose the wrong order."], "caution": "Some of these results are doubtful; see the notes after them.", "values": {"curie_temperature_K": 106, "mean_field_temperature_K": 152, "curie_weiss_temperature_K": 152, "model_keeps_the_order": true, "magnon_bandwidth_meV": 353, "mean_spins_with_what_they_induce_μB": {"Co": 0.32}, "chief_couplings": [{"pair": "Co–Co", "distance_Å": 4.47, "neighbours": 4, "J_meV": -0.64}, {"pair": "Co–Co", "distance_Å": 4.54, "neighbours": 4, "J_meV": 7.97}, {"pair": "Co–Co", "distance_Å": 6.37, "neighbours": 2, "J_meV": 1.07}, {"pair": "Co–Co", "distance_Å": 6.37, "neighbours": 4, "J_meV": -0.3}, {"pair": "Co–Co", "distance_Å": 7.83, "neighbours": 4, "J_meV": 0.43}, {"pair": "Co–Co", "distance_Å": 7.83, "neighbours": 4, "J_meV": 0.23}, {"pair": "Co–Co", "distance_Å": 7.87, "neighbours": 4, "J_meV": 0.84}, {"pair": "Co–Co", "distance_Å": 9.09, "neighbours": 4, "J_meV": 0.38}, {"pair": "Co–Co", "distance_Å": 9.09, "neighbours": 2, "J_meV": -0.26}]}, "structure": {"cell": {"a": 9.087, "c": 10.841}, "sites": [["Co", "9d", 0.5, 0, 0.5], ["Te", "6c", 0, 0, 0.1329], ["Te", "18f", 0.0041, 0.2599, 0.6255]], "relaxed_in": "r²SCAN", "starting_structure": "a calculated one, made by putting other elements into a structure from the Materials Project or the Crystallography Open Database and relaxing it with the learned potential PET-OMat"}, "ground_state": {"method": "r²SCAN", "program": "dft", "energy_above_hull_meV_per_atom": 39, "magnetic_order": "ferromagnetic", "kind_of_order_is_decided_in_this_method": false}, "notes_on_the_results": {"notes": ["In this calculation it is a metal.", "All of one atom's couplings add up to: Co +39.3 meV. The model fades them out between 12 and 24 Å, and each sum is of the faded ones, though the chief couplings are given whole.", "In the model this order is stable against every small turn, so no spiral, canting or other order lies lower.", "Moments this small change their size as they turn, which the model leaves out, so the temperatures may be wrong by a factor of two or more.", "The magnons are from linear spin-wave theory without anisotropy, and the stiffness D of ħω = Dq² is 1270 meV Å², the geometric mean of three principal values that run from 460 to 2100. That is an exchange stiffness A of 1.9 pJ/m. But the long waves depend too much on distant couplings for that to be given as a value. The higher magnons would be broadened by the electrons' spin flips. The model holds these small moments at a fixed size, so its magnons may be far off.", "The response is on a k-mesh of 432 points, with a smearing of 0.1 eV.", "A metal's distant couplings converge slowly. In our test on 142 metals of up to 16 atoms, by the force theorem, a k-mesh 1.5 times as fine, with the couplings faded out by 36 Å, changed the mean-field temperature by a median 1%. It changed those stiffnesses and magnon speeds that we would give as values by a median 3%, and one in ten by over 14%, and it reversed the order's stability against small turns in 9 of the metals.", "The remaining notes are on the crystal's structure and ground state.", "The magnetic order is undecided, since the lowest states are too close to rank with confidence."]}, "run_times": {"this_property": ["r²SCAN single point (11 atoms, 54 k-points, spin-polarised, light settings): 10 s on 4 vCPUs (AMD EPYC).", "r²SCAN single point with exchange couplings (11 atoms, 432 k-points, spin-polarised): 15 min on 16 vCPUs (Intel Xeon).", "UppASD, classical Heisenberg Monte Carlo temperature scan with the model's ground state and spin waves (3 spins and 1,041 couplings per cell, supercells of some thousands of spins): 4.9 min on 2 vCPUs (AMD EPYC).", "Together these used 4.3 vCPU-hours."]}}